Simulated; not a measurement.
{"formula": "TaFe5Al4", "space_group": "P4/mmm", "property": "electric field gradients and quadrupole couplings", "method": {"name": "r²SCAN", "program": "dft", "known_error": "In our tests on 74 crystals, none a known magnet or with a U, 83 quadrupole couplings lay typically 10% from the measured ones, but small ones can be far off, and in four salts with nearly degenerate d orbitals Fe's Mössbauer splittings were mostly 1.6 to 3 times too large."}, "notes": ["The gradients are for atoms at rest. Vzz is the tensor's principal value of largest size. A coupling is the size of eQVzz/h, for the isotope's tabulated quadrupole moment Q (Stone, IAEA, INDC(NDS)-0833, 2021). A site's number counts its element's sites in the structure's order.", "Spin–orbit coupling is left out, which can move the gradients at and beside Ta. In our tests it moved some heavy elements' by next to nothing, and Bi's in Bi₂Se₃ by over half.", "At Ta, Fe1, Fe2 and Fe3, a coarser mesh of k-points may change the gradient by up to a quarter, or by 0.04 × 10²¹ V/m² where it is small.", "The gradients are those of the magnetic state, whose order, uneven filling of the orbitals or slight distortion can give a site a gradient or an asymmetry that the structure's symmetry forbids. Where it makes a site's atoms differ, the largest is given. An NQR line leaves out the hyperfine field of that order, which would split it.", "The remaining notes are on the crystal's structure and ground state.", "r²SCAN puts the magnetic metals Cr, Fe and Co too low in energy beside many of their compounds, so one that has been made can seem unstable, most of all where that element is among its competing phases.", "r²SCAN can give a metal moments that are too large, or that the real one lacks, and can choose the wrong order."], "caution": "The crystal's structure or ground state is in some doubt; see the notes after the results.", "values": {"sites": {"Ta": {"Vzz_1e21_V_per_m2": -9.47, "asymmetry": 0.48, "isotope": "181Ta", "quadrupole_coupling_size_MHz": 726, "highest_NQR_line_MHz": 152}, "Fe1": {"Vzz_1e21_V_per_m2": 2.72, "asymmetry": 0.68}, "Fe2": {"Vzz_1e21_V_per_m2": 1.46, "asymmetry": 0.43}, "Fe3": {"Vzz_1e21_V_per_m2": -1.07, "asymmetry": 0.55}, "Al1": {"Vzz_1e21_V_per_m2": -0.67, "asymmetry": 0.49, "Vzz_axis": "along c (towards a neighbouring Al)", "isotope": "27Al", "quadrupole_coupling_size_MHz": 2.39, "highest_NQR_line_MHz": 0.687}, "Al2": {"Vzz_1e21_V_per_m2": 0.54, "asymmetry": 0.52, "Vzz_axis": "along c (towards a neighbouring Al)", "isotope": "27Al", "quadrupole_coupling_size_MHz": 1.92, "highest_NQR_line_MHz": 0.549}}}, "structure": {"cell": {"a": 3.031, "c": 13.894}, "sites": [["Ta", "1a", 0, 0, 0], ["Fe", "1d", 0.5, 0.5, 0.5], ["Fe", "2h", 0.5, 0.5, 0.107], ["Fe", "2h", 0.5, 0.5, 0.3105], ["Al", "2g", 0, 0, 0.2068], ["Al", "2g", 0, 0, 0.4032]], "relaxed_in": "r²SCAN", "starting_structure": "a calculated one from the Alexandria database"}, "ground_state": {"method": "r²SCAN", "program": "dft", "energy_above_hull_meV_per_atom": 89, "magnetic_order": "antiferromagnetic"}, "notes_on_the_results": {"notes": ["By Löwdin's projections, Al1's p orbital along the axis of Vzz holds 0.87 electrons, and the two across it 0.84 each on average; Al2's p orbital along the axis of Vzz holds 0.80 electrons, and the two across it 0.85 each on average. These counts move charge from anions to cations, so they compare only between sites with like neighbours, and to about 0.03 electron. In our tests an imbalance of under 0.2 electron followed the gradient poorly.", "The remaining notes are on the crystal's structure and ground state.", "In its magnetic order, a distortion strains the crystal by up to 1.7%, which is averaged out in the structure that is given."]}, "run_times": {"this_property": ["r²SCAN single point with electric field gradients, 2 runs (20 atoms, spin-polarised): 95 s (336 k-points) and 2.8 min (720 k-points) on 16 vCPUs (Intel Xeon).", "r²SCAN single point (20 atoms, 384 k-points, spin-polarised): 88 s on 16 vCPUs (Intel Xeon).", "Together these used 93 vCPU-minutes."]}}